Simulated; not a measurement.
{"property": "binding of a point defect to a dislocation", "host": "C", "host_structure": "diamond-cubic", "dislocation": "Frank partial of interstitial type", "burgers_vector": "1/3⟨111⟩, 2.06 Å long", "line": "⟨110⟩", "fault_plane": "{111}", "form": "5/7 ring, with every atom fourfold (rings as seen along the line)", "defect": "O in place of C", "series": ["Substitutes for C, and its vacancy, at the Frank partial of interstitial type in diamond, by defect", "O in place of C at the dislocations of diamond, by dislocation", "Substitutional O at the Frank partial of interstitial type in diamond-cubic elements, by host"], "definition": "The defect's energy in the perfect crystal less that at its best place found at the core, each over the same cell without it, so that a positive value means attraction. The defect is defined by the atoms added and removed, and may take any shape. The main value has the Fermi level at the middle of each method's own gap, and on each side the charge that HSE06 makes stable there, among those found. The cores' own bands keep their filling.", "cell": "A periodic cell of 624 atoms, 10.1 Å long along the line, has two straight dislocations of opposite sign, joined by a ribbon of extrinsic stacking fault. Each lies 13 Å from the nearest other, and the cell was strained to cancel its mean stress, except along the line. One dislocation takes the defect.", "method": "Plane-wave PAW DFT in our DFT code, at 0 K, with no vibrations or spin–orbit coupling. Every run has a cutoff of 330 eV (the middle of its fade, and below the program's default for many elements) and Gaussian smearing of 0.01 eV. r²SCAN relaxed the structures, at its own lattice. The values in HSE06 and a dielectric-dependent r²SCAN hybrid (17.3% exact exchange, which is 1/ε∞ in r²SCAN) are single points on those. Each supercell's energy follows our DFT code's search for lower electronic states, magnetic ones included. The reference is a perfect supercell of 576 atoms with the same length along the line. Forces are under 0.02 eV/Å, at the k-point (¼, ¼, ¼). Charged cells have Kumagai and Oba's correction, with r²SCAN's static permittivity (a mean of 5.8), and the two cells are aligned by the potential at the atoms farthest from the cores. A charge counts only where our own test finds its carriers bound to the defect, and not spread through the cell or along a core. A carrier that only a hybrid's own relaxation would trap is missed.", "search": "At the core the learned potential PET-MAD made 65 relaxations, from unlike sites and from random leaps. At each charge of the main search another learned potential relaxed 45 starts. DFT relaxed 18 structures: the lowest of those and some sites picked for their strain or bonding, and at other charges its own lowest. The perfect crystal was searched likewise, with 11 in DFT.", "known_errors": "This kind of calculation missed its small check against measurements. In Si, r²SCAN binds neutral O 44% and neutral B 90% more strongly than measured, and neutral Au 53% more weakly, though measurements average over sites. A weaker check of sites, mostly against images of nitride alloys, passed with 9 of 10: in eight cases in GaN, AlN and diamond (four from one experiment) r²SCAN puts the solute on the observed side of the core, as its size alone would, and in GaN it picks the dislocation that gathers more Al, but not the one that gathers more Mg. Binding energies in other hosts, and the charge levels, are unchecked. In 15 repeats, a cell with 1.8 times the atoms changed r²SCAN's binding by 0.025 eV (3%) on average, and by up to 0.08 eV (20%) for a charged dopant in GaAs. In 5, a longer line changed it by 0.016 eV (1%) on average. In 29 random cases, two searches from different seeds, one twice as wide and neither with exchanges of atoms, gave main values within 0.05 eV in 25. For a vacancy and an interstitial in SiC they differed by 0.6 and 0.7 eV (19 and 66%). In 6 cases the energy at some charge differed by over 0.1 eV, so the other charges and the levels are less sure. On 67 bindings in 14 semiconductors, r²SCAN in VASP differed by 0.024 eV (2%) on average, and at most by 0.18 eV (43%), for Cu in InP. That leaves out five in which VASP ended in another spin state, and those in which it gave no value. In 58 tests of r²SCAN, PBEsol and RPBE on small cells, these settings gave forces within 0.5% of those at 600 eV with the default cores.", "charge": {"at_the_core": 0, "in_the_perfect_crystal": 0}, "binding_energy_eV": {"r²SCAN": 5.85, "HSE06": 6.14, "dielectric-dependent r²SCAN hybrid": 5.97}, "agreement": "All find attraction. They span 0.29 eV, or 5% of their mean size.", "by_charge": {"+2": {"r²SCAN at the core": "not calculated", "r²SCAN in the perfect crystal": "4 C at 1.65–1.70 Å, 0.0 μB, and metastable, as freeing carriers to a band gains 0.11 eV"}, "+1": {"r²SCAN at the core": "2 C at 1.36–1.40 Å, 1.0 μB, but not stable while the clean core is neutral, so the core itself may hold these carriers", "r²SCAN in the perfect crystal": "3 C at 1.54–1.55 Å, 1.0 μB"}, "0": {"r²SCAN at the core": "2 C at 1.33–1.38 Å, 0.0 μB", "r²SCAN in the perfect crystal": "2 C at 1.42 Å, 0.0 μB", "binding_eV": {"r²SCAN": 5.85, "HSE06": 6.14}}, "−1": {"r²SCAN at the core": "2 C at 1.32–1.38 Å, 1.0 μB", "r²SCAN in the perfect crystal": "2 C at 1.40 Å, 1.0 μB", "binding_eV": {"r²SCAN": 6.21, "HSE06": 6.4}}, "−2": {"r²SCAN at the core": "2 C at 1.35–1.36 Å, 0.0 μB, but not stable while the clean core is neutral, so the core itself may hold these carriers", "r²SCAN in the perfect crystal": "2 C at 1.37 Å, 0.0 μB, and metastable, as freeing carriers to a band gains 0.15 eV"}}, "charge_levels": {"about": "Transitions between the charges that count, in eV above the perfect crystal's valence edge, so with no shallow, hydrogen-like ones. HSE06 has only the charges that r²SCAN makes stable, or nearly so, in or near its gap, at the core or in the crystal. The core's are given only within the window in which the clean core stays neutral, as judged by the clean array's bands and by opening a bond to trap two carriers. Here it's narrowed by a deeper trap, which separate runs found by relaxing a guest's charged form without the guest.", "r²SCAN": {"crystal's_gap": 4.38, "in_the_perfect_crystal": {"+1/0": 1.48, "0/−1": 3.55}, "window": [0.14, 3.3], "at_the_core": {"0/−1": 3.18}, "binding_eV_with_the_Fermi_level_at_the_window's_ends": [4.52, 5.97]}, "HSE06": {"crystal's_gap": 5.29, "in_the_perfect_crystal": {"+2/+1": 0.3, "+1/0": 2.06, "0/−1": 4.11, "−1/−2": 5.13}, "window": [0.15, 3.95], "at_the_core": {"0/−1": 3.85}, "binding_eV_with_the_Fermi_level_at_the_window's_ends": [4.08, 6.24]}}, "by_place": {"about": "r²SCAN's binding at each unlike place that it relaxed, with the charge 0 there and in the perfect crystal.", "columns": ["x from the core's middle (Å)", "y", "the clean site's volume (% over the crystal's)", "nearest atoms", "binding (eV)"], "rows": [[-0.7, -0.6, 9.3, "2 C at 1.33–1.38 Å", 5.85], [-1.8, -0.4, 11.5, "2 C at 1.38–1.39 Å", 4.59], [-0.7, -0.6, 9.3, "2 C at 1.35–1.38 Å", 4.23], [-1.0, -1.2, 9.3, "2 C at 1.41 Å", 4.21], [-1.8, 1.7, 18.4, "2 C at 1.44 Å", 3.48], [2.5, -1.0, -14.4, "3 C at 1.40–1.46 Å", 0.76], [5.1, -7.0, 0.1, "2 C at 1.41–1.42 Å", 0.29, "between the dislocations"]]}, "structures_in_r²SCAN": {"about": "Of the main states. Atoms are given in Å from the guest, with z along the line, and at the core y normal to {111}. The crystal's nearest neighbours are 1.54 Å apart. A Löwdin charge depends on its basis, and suits only a comparison of the two places.", "clean_core": {"period_ang": 2.52, "in_5.03_ang_of_line": {"rings_of_3_4_5_or_7_atoms": {"5": 4, "7": 6}, "atoms_without_their_four_usual_neighbours": {}}, "shortest_and_longest_bonds_ang": {"C–C": [1.44, 1.8]}, "least_and_greatest_bond_angle_deg": [94, 130]}, "at_the_core": {"ang_from_the_core's_middle": 0.9, "side": "away from the extra half-plane (stretched)", "clean_site's_Voronoi_volume_percent_over_the_crystal's": 9.3, "clean_site's_neighbours": {"C": 4}, "electron's_potential_energy_at_the_clean_site_over_the_far_atoms'_eV": -0.2, "nearest_atoms": "2 C at 1.33–1.38 Å", "ang_off_its_site": 0.47, "host_atoms_that_moved_over_0.3_bonds": 2, "Lowdin_charge_e": -0.29, "moment_added_to_the_cell_muB": 0.0, "atoms": ["O 0.00 0.00 0.00", "C -0.82 0.55 0.89", "C 1.31 0.33 0.29", "C 1.67 1.09 -0.93", "C -0.06 -2.03 -0.90", "C -0.15 -0.15 2.25", "C 0.04 -0.62 -2.22", "C -2.28 -0.06 0.61", "C -0.82 2.19 0.59", "C 1.28 0.16 -2.17", "C 2.36 -0.84 0.37", "C 1.68 1.13 1.58", "C 0.62 -2.51 0.47", "C -0.11 -1.86 1.86", "C -0.99 0.45 -2.52"]}, "in_the_perfect_crystal": {"nearest_atoms": "2 C at 1.42 Å", "ang_off_its_site": 0.33, "host_atoms_that_moved_over_0.3_bonds": 0, "Lowdin_charge_e": -0.28, "moment_added_to_the_cell_muB": 0.0, "relaxation_volume_from_the_cell's_pressure_ang3": 4.3, "atoms": ["O 0.00 0.00 0.00", "C -1.36 -0.39 0.15", "C 0.82 -0.39 -1.10", "C 1.00 -0.41 1.72", "C 0.14 2.01 0.24", "C 0.12 0.18 -2.32", "C -1.33 -1.90 0.21", "C -2.07 0.18 -1.06", "C 0.86 -1.90 -1.05", "C -2.00 0.19 1.46", "C 2.27 0.19 -1.00", "C 0.88 -1.87 1.51", "C -0.59 2.28 -1.03", "C -0.60 -2.41 -1.05", "C -1.33 -0.33 -2.31"]}}, "run_times": ["r²SCAN relaxation of the host alone in the dipole's cell, with a search for lower electronic states, in our DFT code (624 atoms): 456 s on 8 vCPUs (AMD EPYC).", "a search of a defect's sites and shapes, with the learned potential PET-MAD, 2 runs (576 to 624 atoms): 383 to 474 s each on 16 vCPUs (AMD EPYC, Intel Xeon).", "r²SCAN relaxation of the defect in the dipole's cell, with a search for lower electronic states, in our DFT code, 18 runs (624 atoms): 17 to 57 s each on one H100.", "relaxations with a learned potential, and not DFT, 10 runs (576 to 624 atoms): 8 to 18 s each on one shared H100.", "r²SCAN relaxation of the host after the guest has left, in the dipole's cell, with a search for lower electronic states, in our DFT code, 6 runs (624 atoms): 16 to 32 s each on one H100.", "HSE06 single point of the defect in the dipole's cell, with a search for lower electronic states, in our DFT code, 4 runs (624 atoms): 28 to 29 s each on one H100.", "HSE06 single point of the host alone in the dipole's cell, with a search for lower electronic states, in our DFT code (624 atoms): 30 s on one H200.", "r²SCAN relaxation of carriers that the clean core traps, in the dipole's cell, with a search for lower electronic states, in our DFT code, 2 runs (624 atoms): 412 to 2,054 s each on 8 vCPUs (AMD EPYC).", "dielectric-dependent r²SCAN hybrid single point of the defect in the dipole's cell, with a search for lower electronic states, in our DFT code (624 atoms): 33 s on one H100.", "dielectric-dependent r²SCAN hybrid single point of the host alone in the dipole's cell, with a search for lower electronic states, in our DFT code (624 atoms): 30 s on one H200.", "r²SCAN relaxation of the host alone in the perfect supercell, with a search for lower electronic states, in our DFT code (576 atoms): 261 s on 8 vCPUs (AMD EPYC).", "r²SCAN relaxation of the defect in the perfect supercell, with a search for lower electronic states, in our DFT code, 8 runs (576 atoms): 416 to 1,785 s each on 8 vCPUs (AMD EPYC).", "r²SCAN relaxation of the defect in the perfect supercell, with a search for lower electronic states, in our DFT code, 3 runs (576 atoms): 32 to 58 s each on one H100.", "HSE06 single point of the defect in the perfect supercell, with a search for lower electronic states, in our DFT code, 4 runs (576 atoms): 23 to 31 s each on one H100.", "HSE06 single point of the host alone in the perfect supercell, with a search for lower electronic states, in our DFT code (576 atoms): 25 s on one H200.", "HSE06 single point of the defect in the perfect supercell, with a search for lower electronic states, in our DFT code (576 atoms): 27 s on one H200.", "dielectric-dependent r²SCAN hybrid single point of the defect in the perfect supercell, with a search for lower electronic states, in our DFT code (576 atoms): 32 s on one H100.", "dielectric-dependent r²SCAN hybrid single point of the host alone in the perfect supercell, with a search for lower electronic states, in our DFT code (576 atoms): 42 s on one H200."]}